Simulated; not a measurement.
{"material": "amorphous Ta₀.₉La₀.₁O₂.₄ on GaN", "family": "amorphous insulators on GaN and silicon carbide", "design": {"channel": "GaN", "host": "Ta", "guest": "La", "share": 0.1, "nitrogen": 0}, "what": "band alignment of amorphous Ta₀.₉La₀.₁O₂.₄ on GaN(0001)", "method": "The line-up is the mean of 10 stacks in r²SCAN, and the insulator's edges are the median of 6 vibrating cells in dielectric-dependent PBE0. All were quenched with the learned potential PET-MAD. The channel's edges are HSE06's, with spin–orbit coupling. The code is our DFT code, but for the channel's lattice and spin–orbit shift and the permittivity, which are VASP's. The interfaces are abrupt, with no interlayer. A stack has a gap if r²SCAN gives it over 0.3 eV at its one k-point. The others are averaged in, and the barriers are unsound if they are the majority. The optical permittivity is from r²SCAN in VASP.", "check_against_measurements": {"summary": "Barriers for holes were compared with 18 photoemission values from three groups, mostly of simple oxides on GaN. A change of insulator within one group's values was 0.63 eV off, against 1.03 eV for predicting no change, but among the metal oxides alone it was hardly better than predicting no change. Barriers for electrons failed the same check (1.6 eV off, no better than no change), and oxynitrides, the interface's own dipole and the other properties are unchecked.", "properties": {"barrier for holes": {"bar": "missed, with an error in a change of 0.63 eV, where 0.5 was allowed and predicting no change gives 1.03", "least_change_taken_as_resolved": "0.65 eV"}}, "failed": {"barrier for electrons": "an error in a change of 1.63 eV, against a bar of 0.50 and 1.60 for predicting no change"}}, "known_limit": "Against 12 measured cases on GaN and SiC, ten of this method's conduction edges were within about 0.8 eV, as often high as low. MgO's was about 3 eV too low, and that of an oxide of Al and Ti 1.5 eV too high. So a change in the barrier for electrons between insulators was no better than predicting none.", "caveats": ["By our own rule, a cell is partly crystallised if its cations' strongest Bragg peak is over half a perfect crystal's. Glassy ones have 0.15 to 0.4 of it, and some lie between.", "The hybrid's gaps of these glasses can miss those of real films by about 2 eV either way. Silica's is 9.9 eV against a measured 8.9 (Afanas'ev and Stesmans, 2000), and MgO's barriers on GaN are 2.3 eV for holes and 0.1 for electrons, against a measured 1.2 and 2.8 (Supardan and colleagues, 2019)."], "against_photoemission": "This very pair wasn't compared. In the check's Ta₂O₅ on GaN, the insulator's conduction edge over the channel's valence edge is 0.78 eV above one group's measured value, and the barrier for holes is 0.44 eV above one group's measured value. This design may miss by another amount.", "percent_of_stacks_with_a_gap": 100.0, "channel_gap_ev": 3.154, "values": {"electron_barrier_ev": 1.288, "hole_barrier_ev": 1.131, "insulator_gap_ev": 5.573, "density_g_cm3": 7.07, "optical_permittivity": 4.065}, "standard_errors_of_sampling": {"electron_barrier_ev": 0.085, "hole_barrier_ev": 0.085, "insulator_gap_ev": 0.078, "density_g_cm3": 0.098, "optical_permittivity": 0.071}, "partly_crystallised_but_counted_with_the_rest": {"stacks": "0 of 10", "cells_of_the_glass": "0 of 6"}, "definitions": "The barrier for holes is the channel's valence edge less the insulator's, and that for electrons is the insulator's conduction edge less the channel's. By our own rule, the glass's valence edge passes over one filled level for every 20 anions, which in oxides usually puts it 0.2 to 0.7 eV under the highest, and with nitrogen can put it further. Its conduction edge passes over up to as many empty levels that are spread over fewer than ten atoms.", "run_times": ["r²SCAN and HSE06 on the channel's crystal in our DFT code (4 atoms): 11 s on 16 vCPUs (Intel Xeon).", "melt, quench and vibrations of the glass with PET-MAD, 6 runs (102 atoms): 1,970 to 2,643 s each on 4 vCPUs (AMD EPYC).", "r²SCAN relaxation of the glass in our DFT code, 6 runs (102 atoms): 142 to 890 s each on 16 vCPUs (AMD EPYC, Intel Xeon).", "levels of the glass in our DFT code, once with HSE06 and twice with dielectric-dependent PBE0, 6 runs (102 atoms): 246 to 553 s each on 16 vCPUs (AMD EPYC).", "melt and quench of the insulator on the channel with PET-MAD, 10 runs (279 atoms): 1,236 to 3,667 s each on 16 vCPUs (AMD EPYC).", "r²SCAN relaxation of the stack in our DFT code, 10 runs (369 atoms): 382 to 1,884 s each on 16 vCPUs (AMD EPYC, Intel Xeon)."]}